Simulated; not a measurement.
{"formula": "ZnO", "space_group": "P6_3mc", "property": "point defect", "of": {"defect": "As on Zn's site"}, "method": {"name": "HSE06 supercell at one k-point, with the atoms relaxed from where r²SCAN left them after a search in PBEsol, and corrected for its size, with r²SCAN's changes of energy in a larger supercell of 140 atoms", "program": "VASP 6.6.1, with our DFT code for the band gap and the permittivities, and pydefect 0.10.1 for the correction", "known_error": "This sort of defect wasn't checked systematically, but donors' levels deeper than 0.1 eV were 0.3 eV from measured ones on average, and anion vacancies' 0.5 eV; those tests had no larger supercell and no relaxation in the hybrid. This method failed a later check on impurities of many sorts, though it would have passed without the cases in Ge. It missed 11 of 52 measured levels, and we allowed at most a fifth. With each missed one put at a band edge, it was off by 17% of the gap on average, and a guess of mid-gap by 24%. That leaves out 54 more, which it hadn't settled or hadn't been run for. Of the 33 in hosts other than Ge it missed 2, and was off by 9%, against that guess's 24%."}, "notes": ["Charges from +3 to +1 were calculated, in a supercell of 72 atoms whose images lie 9.7 Å apart. There, at one mean-value k-point, away from Γ, VASP relaxed eleven defect structures with PBEsol, and then, with r²SCAN, the best at each charge that the defect held. A relaxation stops, often at its first step in the second functional, once it is predicted to gain under 4 meV more in the first or 8 meV in the second, and that gain is counted. One that runs out of steps may have up to 50 meV left. The size correction (after Kumagai and Oba) uses a static permittivity of 8.8 to 9.7 by axis.", "Only the nearest neighbours are listed, so longer bonds may be left out.", "The remaining notes are on the crystal's structure and ground state.", "The gap of an oxide of Zn, Cd, In or tetravalent Sn in r²SCAN is often half the real one."], "caution": "Some of these results are doubtful; see the notes after them.", "values": {"host_band_gap_eV": 2.53, "stable_charges": null, "transition_levels": [{"charges": "+3/+1", "above_valence_band_eV": 1.76, "below_conduction_band_eV": 0.77}, {"charges": "+1/0", "above_valence_band_eV": null, "below_conduction_band_eV": null}]}, "structure": {"cell": {"a": 3.235, "c": 5.212}, "sites": [["Zn", "2b", "1/3", "2/3", 0], ["O", "2b", "1/3", "2/3", 0.3795]], "relaxed_in": "r²SCAN", "starting_structure": "a measured one from the Crystallography Open Database"}, "ground_state": {"method": "r²SCAN", "program": "our DFT code", "energy_above_hull_meV_per_atom": 0, "magnetic_order": "none"}, "notes_on_the_results": {"notes": ["VASP then relaxed the perfect cell and three of the defect's structures in HSE06, on the same lattice. The perfect cell's atoms hardly moved. The valence-band top is the perfect cell's highest level, moved by r²SCAN's step from its k-point to the true top, and the gap of 2.5 eV is HSE06's by our DFT code.", "The study in r²SCAN has these doubts. No charge more negative than +1 was calculated. The defect may rearrange again to take more carriers, so which of those are stable isn't known. The hybrid started only from its structures, so a level beside a charge of 0 isn't settled here either.", "With r²SCAN, VASP also relaxed the states that are stable or nearly so in a larger supercell, of 140 atoms whose images lie 12.4 Å apart, and corrected them likewise. That changed their energies by −0.18 eV at +3, −0.04 eV at +2 and +0.03 eV at +1. HSE06 wasn't run in that cell, and its energies at those charges are given the same changes. A still larger cell might move a level by up to as much again, either way.", "As the Fermi level rises through the gap, the defect's charge seems to go from +3 to +1, then 0. (+3/+1) lies 1.76 eV above the valence-band top and 0.77 eV below the conduction-band bottom. It takes more than one electron at once (negative U), and there the charge +2 lies 0.30 eV higher. (+1/0) is shallow: no supercell had that charge, and a hydrogen-like model with a calculated band mass of 0.2 free-electron masses binds it by roughly 0.034 eV. No negative state was found to be stable in the gap.", "Counting from the valence-band top, the study from r²SCAN's energies, in the same gap, has (+3/+1) at 1.61 eV; (+1/0) shallow, about 0.034 eV from the conduction-band bottom by a hydrogen-like model. Not all of that study's levels are settled.", "At a charge of +3, it has 4 O at 1.71 Å, where Zn had 4 O at 1.97 Å. At a charge of +1, it has 4 O at 1.85 to 2.04 Å, where Zn had 4 O at 1.97 Å, and lies 0.3 Å off the site.", "The defect's own relaxation in HSE06 gained 0.02 eV at +3, 0.03 eV at +2 and 0.03 eV at +1.", "The following capture's numbers are only for information, and aren't settled, since one of its two states isn't counted as stable. At a charge of +1 the defect can capture a hole from the valence-band top, which frees 1.46 eV. The atoms then move, by 3.7 amu^½ Å in mass-weighted distance, and give 1.02 eV to phonons, so the emission peaks at 0.44 eV. Of that relaxation, 0.21 eV is the correction for the cell's size, mostly for the ions' polarisation beyond it. The motion and its forces are only those within the cell. By the forces that set off that motion, the phonons' mean energy is 58 meV, and so the Huang–Rhys factor is 18. That makes the band 0.57 eV wide at half its height in the cold, and 0.63 eV at 300 K. The two states' parabolas cross 0.05 eV up, which is the classical barrier to capture without light. Any error in HSE06's gap passes into these energies. This capture is at the level (+2/+1), 1.46 eV above the valence-band top and 1.07 eV below the conduction-band bottom. That isn't among the levels above, since the state at a charge of +2 misses being stable by 0.30 eV where it comes nearest. In that state, with one unpaired electron and 75% of the atoms' spin on one As and four O, it has 4 O at 1.82 Å, where Zn had 4 O at 1.97 Å.", "No run was made at a charge of 0, so a deeper state there isn't ruled out. No run was made at a negative charge, since the search stops where PBEsol shows no level of the defect's own for more electrons, so such a state isn't ruled out. No search was made for a distortion that traps its electron on the host's atoms, and one so light is taken to stay free.", "HSE06 often makes so wide a gap too narrow, by a few tenths of an eV or, in the widest, by over 2 eV, so levels may lie further from one edge or both than is given, and one just inside the true gap may be missed.", "This defect has no settled list of stable charges in HSE06 or DD-RSH-CAM, so the functionals aren't compared on those, or on whether it has donor or acceptor levels. The one level that can be compared is (+3/+1): r²SCAN, HSE06 and DD-RSH-CAM put it 64%, 70% and 79% of the way up their gaps, and differ by 15% of the gap. Levels that aren't settled in HSE06 or DD-RSH-CAM are left out of this comparison, and the functionals may differ more on those. These results aren't independent: each hybrid starts from r²SCAN's structures and spins and tries no other charge, and r²SCAN takes HSE06's band edges.", "Across a series of dopants on Zn's site in this crystal, r²SCAN and HSE06 mostly agree on the trend of the levels that both give as values. Among 14 dopants, 63 pairs of those levels have the same charges and lie at least 5% of the gap apart in some functional, and both put 62 of these pairs in the same order. That leaves out any level that one of them doesn't settle, on which they may agree less. On whether a dopant can turn positive, negative, both or neither anywhere in the gap, they agree for 13 of the 13 whose stable charges both give. DD-RSH-CAM has too few of those levels to be compared."]}, "run_times": {"this_property": ["Our DFT code, r²SCAN single point (4 atoms, 245 k-points): 4 s on 4 vCPUs (Intel Xeon Platinum 8488C).", "Our DFT code, HSE06 single point with band energies (4 atoms, 405 k-points, bands at 1 k-point): 16 s on 16 vCPUs (AMD EPYC).", "Our DFT code, r²SCAN single point with band energies (4 atoms, 486 k-points, bands at 4 k-points): 6 s on 4 vCPUs (Intel Xeon Platinum 8488C).", "Our DFT code, r²SCAN DFPT Γ-point phonons, permittivity and Born charges with their ground state (4 atoms, 600 k-points, further k-points of its own for the field's response): 44 s on 4 vCPUs (Intel Xeon).", "pydefect, finite-size charge corrections, 22 runs: 2 to 4 s each on 4 vCPUs, summing to 50 s.", "Its runs, timed or not, include those on the perfect crystal, and the semilocal search for the defect's structures."]}}